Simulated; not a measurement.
{"formula": "LiNiPO4", "space_group": "Pnma", "property": "the phonon spectrum, its stability, and the vibrational entropy and zero-point energy", "method": {"name": "harmonic phonons, starting from the crystal as relaxed in r²SCAN+U (U = 2.4 eV on Ni)", "program": "dft", "settings": {"functional": "PBEsol"}, "run_in": "PBEsol", "as_run": ["The crystal was first relaxed again in that method, from 9.81 to 9.65 Å³ per atom. Its largest moment there is 1.52 μB, where r²SCAN+U gave 1.73.", "The LO–TO splitting is from Born charges and ε∞ found by perturbation theory with PBEsol."], "by_quantity": ["standard entropy: PBEsol, harmonic, at 298 K, on the crystal relaxed again in that", "heat capacity: PBEsol, harmonic, at constant volume, at 298 K, on the crystal relaxed again in that", "highest phonon at Γ without LO–TO splitting: PBEsol, harmonic, on the crystal relaxed again in that"], "in_general": "Force constants come from frozen waves, after relaxing the crystal again if the functional is another, and the LO–TO splitting from Born charges. Anharmonicity is left out, so a structure that heat keeps stable can have imaginary modes. Soft modes depend strongly on the cell, and therefore on the functional. Nine in ten simple crystals' entropies lie within 6% of measured ones (76 tests; CRC Handbook; Robie and Hemingway, 1995). The DFT code gives the forces and Born charges. Our own scripts find the force constants and frequencies at the calculated wavevectors. phonopy interpolates between them, and the scripts sum over its modes."}, "notes": ["Dispersion: every mode's frequency in cm⁻¹ along three lines from Γ, in the reciprocal axes of the conventional cell, up to the wave that doubles the primitive cell. A point with * is interpolated. At ζ = 0 the modes have the field of a long wave along that line. On a superlattice under 10 Å across, a low mode with * can be off by half or more, as one was in HfVGe."], "structure": {"cell": {"a": 10.036, "b": 5.852, "c": 4.676}, "sites": [["Li", "4a", 0, 0, 0], ["Ni", "4c", 0.2253, 0.25, 0.4828], ["P", "4c", 0.4065, 0.25, 0.917], ["O", "4c", 0.0496, 0.25, 0.703], ["O", "4c", 0.4017, 0.25, 0.2424], ["O", "8d", 0.165, 0.5417, 0.2758]], "relaxed_in": "r²SCAN+U (U = 2.4 eV on Ni)", "starting_structure": "a measured one from the Crystallography Open Database"}, "values": {"has_no_imaginary_phonon_by_PBEsol": true, "lowest_optical_phonon_at_Γ_(negative_if_imaginary)_by_PBEsol_in_cm⁻¹": 110, "highest_phonon_at_Γ_without_the_LO_shift_by_PBEsol_in_cm⁻¹": 1085, "lowest_phonon_among_the_waves_that_double_the_cell_(negative_if_imaginary)_by_PBEsol_in_cm⁻¹": 66, "most_imaginary_phonon_(negative_or_0_if_there_is_none)_by_PBEsol_in_cm⁻¹": 0, "top_of_the_phonon_spectrum_by_PBEsol_in_cm⁻¹": 1121, "mean_phonon_frequency_by_PBEsol_in_cm⁻¹": 451, "ratio_of_the_lowest_phonon_gap's_upper_edge_to_its_lower_(1_if_there_is_no_gap)_by_PBEsol": 1.05, "zero-point_energy_by_PBEsol_in_meV_per_atom": 83.8, "vibrational_entropy_at_298_K_by_PBEsol_in_J/(K·mol_of_atoms)": 15.6, "harmonic_heat_capacity_at_298_K_by_PBEsol_in_J/(K·mol_of_atoms)": 17.1}, "notes_on_the_results": {"notes": ["Harmonic phonons with PBEsol, by frozen waves at 8 distinct wavevectors, interpolated by phonopy from a superlattice that is at least 9 Å across. The crystal was first relaxed again in that method, from 9.81 to 9.65 Å³ per atom. Its largest moment there is 1.52 μB, where r²SCAN+U gave 1.73. The LO–TO splitting is from Born charges and ε∞ found by perturbation theory with PBEsol.", "Structure in PBEsol: {\"group\": \"Pnma\", \"cell\": {\"a\": 9.945, \"b\": 5.822, \"c\": 4.666}, \"sites\": [[\"Li\", \"4a\", 0, 0, 0], [\"Ni\", \"4c\", 0.2265, 0.25, 0.4888], [\"P\", \"4c\", 0.4053, 0.25, 0.9223], [\"O\", \"4c\", 0.0501, 0.25, 0.7009], [\"O\", \"4c\", 0.4022, 0.25, 0.2503], [\"O\", \"8d\", 0.1678, 0.5397, 0.2789]]} Neighbours: Li has 6 O (2 at 2.08, 2 at 2.10 and 2 at 2.13 Å) [LiO₆ octahedron, angles 73 to 107°]. Ni has 6 O at 2.01 to 2.11 Å [NiO₆ octahedron, angles 71 to 112°]. P has 4 O (1 at 1.53, 1 at 1.55 and 2 at 1.57 Å). O1 has 1 P at 1.55 Å, 1 Ni at 2.01 Å and 2 Li at 2.08 Å. O2 has 1 P at 1.53 Å, 1 Ni at 2.07 Å and 2 Li at 2.10 Å. O3 has 1 P at 1.57 Å, 2 Ni at 2.04 and 2.11 Å and 1 Li at 2.13 Å. The shortest Li–Li distance is 2.91 Å, Li–Ni 3.09 Å and Ni–Ni 3.76 Å.", "Stability: no mode is imaginary at the wavevectors that were calculated, and the interpolation finds none between them, though it can miss a weak instability to a uniform strain.", "At Γ the optical modes are at 110, 117, 127, 159, 165, 171, 179, 180, 180, 186, 190, 191, 195, 201, 212, 220, 224, 237, 239, 244, 246, 250, 256, 257, 258, 261, 264, 281, 289, 296, 296, 299, 301, 312, 315, 321, 322, 337, 343, 352, 365, 398, 418, 421, 423, 434, 441, 445, 447, 474, 479, 492, 494, 503, 505, 531, 534, 537, 545, 545, 551, 595, 595, 607, 608, 887, 890, 892, 893, 905, 912, 915, 922, 973, 979, 982, 1036, 1039, 1052, 1059 and 1085 cm⁻¹. That is without the field of a longitudinal wave, with which the highest is 1121 cm⁻¹. No mode elsewhere is higher.", "On the zone's boundary, where a wave doubles the cell, the lowest mode at each point is 66 cm⁻¹ at q = (1/2, 0, 0), 108 cm⁻¹ at q = (0, 1/2, 0), 117 cm⁻¹ at q = (1/2, 1/2, 0), 117 cm⁻¹ at q = (0, 0, 1/2), 121 cm⁻¹ at q = (1/2, 0, 1/2), 139 cm⁻¹ at q = (0, 1/2, 1/2) and 140 cm⁻¹ at q = (1/2, 1/2, 1/2). The softest has 40% of its kinetic energy on Ni, 39% on O and 18% on P, and moves the atoms mostly along c. Here q is in the reciprocal axes of the conventional cell.", "Branches, with each element's share of their kinetic energy: 64 from 0 to 559 cm⁻¹ (53% O, 19% Ni, 18% Li); 4 from 589 to 619 cm⁻¹ (78% O, 18% P); 4 from 886 to 897 cm⁻¹ (96% O); 12 from 905 to 1121 cm⁻¹ (58% O, 41% P). The widest gap between them spans 267 cm⁻¹. The lowest gap runs from 559 to 589 cm⁻¹, and the frequency of its upper edge is 1.05 times that of its lower edge.", "The mean frequency is 451 cm⁻¹. By element it is 336 for Li, 212 for Ni, 612 for P and 499 for O. At 298 K the root-mean-square displacement along one axis, averaged over all directions, is 0.124 Å for Li, 0.069 Å for Ni, 0.062 Å for P and 0.080 Å for O. On a superlattice under 10 Å across they may be off by 5% or more, since it has few of the long waves on which they rest.", "The zero-point energy is 83.8 meV per atom, and the vibrational free energy, with it, is 64 meV per atom at 298 K, −8 at 600 K and −157 at 1000 K. At 298 K the entropy is 15.6 and the heat capacity at constant volume 17.1 J/(K·mol of atoms), which is 69% of 3R. These leave out anharmonicity, thermal expansion and the spins' part.", "Along (ζ, 0, 0), ζ = 0: 0 (×3), 110, 117, 127, 160, 165, 171, 179, 180, 180, 186, 190, 191, 195, 201, 212, 220, 224, 237, 239, 244, 246, 250, 256, 258, 261, 264, 279, 281, 289, 296, 296, 301, 312, 315, 321, 322, 331, 337, 343, 355, 365, 398, 418, 421, 423, 434, 441, 445, 447, 474, 490, 494, 499, 503, 505, 534, 537, 545, 545, 548, 551, 595, 595, 607, 615, 889, 890, 892, 893, 905, 912, 915, 922, 973, 979, 1036, 1039, 1042, 1052, 1085, 1086; ζ = 1/4*: 34, 35, 56, 96, 97, 142, 154, 168, 169, 172, 176, 178, 184, 195, 198, 199, 200, 212, 224, 227, 227, 234, 237, 237, 257, 259, 262, 264, 268, 277, 283, 284, 300, 302, 305, 312, 314, 318, 319, 328, 338, 342, 357, 364, 400, 413, 423, 423, 436, 440, 445, 447, 477, 488, 494, 498, 503, 505, 535, 537, 545, 545, 548, 550, 595, 596, 608, 614, 889, 890, 892, 893, 906, 910, 917, 922, 974, 978, 1036, 1038, 1044, 1051, 1085, 1086; ζ = 1/2: 66 (×2), 68 (×2), 111 (×2), 158 (×2), 171 (×2), 179 (×2), 195 (×2), 199 (×2), 205 (×2), 218 (×2), 232 (×2), 234 (×2), 259 (×2), 264 (×2), 277 (×2), 281 (×2), 306 (×2), 311 (×2), 313 (×2), 321 (×2), 340 (×2), 360 (×2), 406 (×2), 423 (×2), 439 (×2), 446 (×2), 483 (×2), 496 (×2), 504 (×2), 536 (×2), 545 (×2), 548 (×2), 596 (×2), 611 (×2), 889 (×2), 892 (×2), 907 (×2), 920 (×2), 976 (×2), 1037 (×2), 1048 (×2), 1086 (×2).", "Along (0, ζ, 0), ζ = 0: 0 (×3), 110, 117, 127, 159, 165, 171, 179, 180, 180, 186, 190, 191, 195, 201, 212, 220, 235, 237, 239, 244, 246, 255, 256, 257, 258, 264, 270, 281, 289, 296, 296, 299, 301, 312, 315, 321, 322, 337, 348, 352, 365, 398, 418, 421, 427, 434, 445, 447, 471, 474, 479, 492, 494, 505, 526, 531, 534, 537, 545, 545, 551, 595, 595, 607, 608, 887, 890, 892, 893, 912, 915, 922, 973, 975, 979, 982, 1036, 1039, 1052, 1059, 1085; ζ = 1/4*: 55, 59, 93, 122, 129, 131, 150, 155, 157, 169, 170, 191, 197, 200, 202, 205, 206, 218, 225, 230, 233, 235, 241, 241, 250 (×2), 255, 260, 278, 279, 283, 284, 290, 294, 295, 307, 311, 319, 320, 322, 336, 342, 344, 356, 403, 421, 422, 423, 438, 454, 455, 469, 472, 478, 485, 485, 504, 523, 525, 527, 541, 550, 550, 551, 596, 596, 605, 605, 886, 888, 890, 891, 915, 918, 929, 961, 982, 983, 985, 1028, 1041, 1053, 1056, 1073; ζ = 1/2: 108 (×2), 111 (×2), 141 (×2), 145 (×2), 160 (×2), 172 (×2), 196 (×2), 216 (×2), 222 (×2), 229 (×2), 231 (×2), 242 (×2), 247 (×2), 257 (×2), 275 (×2), 285 (×2), 290 (×2), 301 (×2), 320 (×2), 328 (×2), 332 (×2), 337 (×2), 413 (×2), 424 (×2), 454 (×2), 469 (×2), 470 (×2), 476 (×2), 510 (×2), 521 (×2), 549 (×2), 552 (×2), 600 (×2), 600 (×2), 887 (×2), 888 (×2), 919 (×2), 944 (×2), 983 (×2), 1005 (×2), 1048 (×2), 1059 (×2).", "Along (0, 0, ζ), ζ = 0: 0 (×3), 110, 117, 127, 159, 165, 171, 179, 180, 180, 186, 191, 191, 195, 201, 212, 221, 224, 237, 239, 244, 246, 250, 256, 257, 258, 261, 264, 281, 289, 296, 299, 301, 302, 312, 315, 321, 322, 337, 343, 352, 398, 413, 418, 421, 423, 434, 441, 445, 447, 474, 479, 492, 503, 505, 523, 531, 534, 545, 545, 550, 551, 595, 607, 608, 613, 887, 890, 892, 893, 905, 912, 915, 922, 973, 979, 982, 1039, 1052, 1059, 1065, 1121; ζ = 1/4*: 68, 72, 120, 126, 127, 127, 160, 164, 166, 171, 172, 185, 188, 193, 202, 203, 210, 220, 222, 225, 232, 235, 236, 239, 240, 250, 251, 257, 263, 264, 277, 277, 285, 291, 298, 307, 309, 311, 313, 325, 330, 336, 353, 388, 405, 414, 428, 429, 441, 445, 451, 456, 471, 473, 498, 499, 500, 512, 521, 532, 549, 549, 551, 559, 590, 600, 609, 618, 888, 890, 894, 895, 906, 913, 914, 921, 974, 979, 983, 1032, 1060, 1061, 1080, 1117; ζ = 1/2: 117 (×2), 131 (×2), 146 (×2), 159 (×2), 164 (×2), 167 (×2), 199 (×2), 202 (×2), 212 (×2), 218 (×2), 226 (×2), 238 (×2), 250 (×2), 251 (×2), 264 (×2), 270 (×2), 287 (×2), 300 (×2), 306 (×2), 322 (×2), 327 (×2), 353 (×2), 412 (×2), 433 (×2), 448 (×2), 454 (×2), 474 (×2), 495 (×2), 507 (×2), 520 (×2), 552 (×2), 554 (×2), 590 (×2), 616 (×2), 889 (×2), 897 (×2), 908 (×2), 918 (×2), 976 (×2), 1000 (×2), 1068 (×2), 1105 (×2)."]}, "run_times": {"this_calculation": ["PBEsol single point, 2 runs (28 atoms, spin-polarised): 22 s (36 k-points) and 44 s (96 k-points) on 4 vCPUs (AMD EPYC).", "PBEsol single point, 115 runs (spin-polarised): from 13 s (28 atoms, 144 k-points) to 2.7 min (56 atoms, 48 k-points) on 16 vCPUs, summing to 84 min.", "PBEsol relaxation (28 atoms, 36 k-points, spin-polarised, 7 steps): 10 s on 16 vCPUs (AMD EPYC).", "PBEsol single point with band energies, 3 runs (28 atoms, 144 k-points, spin-polarised): from 23 s (bands at 10 k-points) to 32 s (bands at 23 k-points) on 16 vCPUs, summing to 80 s.", "PBEsol DFPT permittivity and Born charges with their ground state (28 atoms, 80 k-points, 320-point k-mesh for the field's response in a reduced basis, spin-polarised): 3.4 min on 16 vCPUs (AMD EPYC).", "phonopy, phonon spectrum and thermal properties from given force constants (28 atoms): 7 s on 4 vCPUs (AMD EPYC).", "phonopy, phonon dispersion from given force constants (28 atoms): 3 s on 4 vCPUs (AMD EPYC).", "Together these used 24 vCPU-hours."]}}